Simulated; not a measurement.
{"formula": "La2SiO4Se", "space_group": "Pbcm", "property": "point defect", "of": {"defect": "Si vacancy"}, "method": {"name": "HSE06 supercell at one k-point, with the atoms held where r²SCAN left them after a search in PBEsol, and corrected for its size", "program": "VASP 6.6.1, with our DFT code for the band gap and the permittivities, and pydefect 0.10.1 for the correction", "known_error": "This sort of defect wasn't checked systematically, but donors' levels deeper than 0.1 eV were 0.3 eV from measured ones on average, and anion vacancies' 0.5 eV; it binds localised holes less deeply than our study in r²SCAN, by up to 2 eV in the widest gaps."}, "notes": ["Charges from +2 to −4 were calculated, in a supercell of 64 atoms whose images lie 9.7 Å apart. There, at one mean-value k-point, away from Γ, VASP relaxed 40 defect structures with PBEsol, and then, with r²SCAN, the best at each charge that the defect held. A relaxation stops, often at its first step in the second functional, once it is predicted to gain under 4 meV more in the first or 8 meV in the second, and that gain is counted. One that runs out of steps may have up to 50 meV left. The size correction (after Kumagai and Oba) uses a static permittivity of 16 to 32 by axis.", "The remaining notes are on the crystal's structure and ground state.", "The gap in r²SCAN is typically 20 to 30% too narrow, by our tests."], "caution": "Some of these results are doubtful; see the notes after them.", "values": {"host_band_gap_eV": 3.75, "stable_charges": null, "transition_levels": [{"charges": "0/-3", "above_valence_band_eV": null, "below_conduction_band_eV": null}, {"charges": "-3/-4", "above_valence_band_eV": 0.65, "below_conduction_band_eV": 3.11}]}, "structure": {"cell": {"a": 6.303, "b": 7.346, "c": 11.221}, "sites": [["La", "4c", 0.1067, 0.25, 0], ["La", "4d", 0.3754, 0.5381, 0.25], ["Si", "4c", 0.6114, 0.25, 0], ["O", "8e", 0.2341, 0.5789, 0.0325], ["O", "8e", 0.4529, 0.2313, 0.6154], ["Se", "4d", 0.0803, 0.8989, 0.25]], "relaxed_in": "r²SCAN", "starting_structure": "a calculated one from the Materials Project"}, "ground_state": {"method": "r²SCAN", "program": "our DFT code", "energy_above_hull_meV_per_atom": 0, "magnetic_order": "none"}, "notes_on_the_results": {"notes": ["VASP then ran HSE06 on four of the defect's structures and on the perfect cell, with the atoms held. Those are the states that were stable in r²SCAN or might become so, and the hybrid hasn't tested any other charge. The valence-band top is the perfect cell's highest level, moved by r²SCAN's step from its k-point to the true top, and the gap of 3.8 eV is HSE06's by our DFT code.", "As the Fermi level rises through the gap, the defect's charge seems to go from 0 to −3, then −4. (0/−3) isn't settled: at a charge of −1, a further hole may well be held like the one before it, but this method can't show by how much. The charge of 0 may not be stable at all, since the state at a charge of −2 may lie lower. (−3/−4) lies 0.65 eV above the valence-band top and 3.11 eV below the conduction-band bottom. No positive state was found to be stable in the gap.", "Counting from the valence-band top, the study from r²SCAN's energies, in the same gap, has (0/−2) not settled; (−2/−3) not settled; (−3/−4) at 0.96 eV. That study's energy at a charge of −3 isn't plain r²SCAN's, whose self-interaction tends to spread a carrier. The trapped hole's energy is taken from its orbital, as calculated in the same structure without that carrier. Not all of that study's levels are settled.", "At a charge of −4, its 4 nearest O (at first 1.64 Å away) move about 0.45 Å outwards. At a charge of −3, with one unpaired electron and 88% of the atoms' spin on two Se, its 4 nearest O (at first 1.64 Å away) move about 0.45 Å outwards. At a charge of 0, one O atom nearby moves 2.7 Å, into the empty site, and then has 3 La at 2.25 to 2.66 Å and 1 O at 2.38 Å, while one other O atom moves 2.1 Å away from the site, and 4 atoms have between them formed 1 O–Se bond of 1.80 Å and 1 Se–Se bond of 2.46 Å.", "With self-interaction taken out, the study in r²SCAN traps a hole 0.96 eV from the valence-band top, at a charge of −3. Methods can differ by half an eV or more on such a carrier, even on one structure.", "At a charge of +2 at least one starting structure didn't settle, or rearranged the whole cell, and is left out. At a charge of −2 or above, the vacancy's holes can bond the anions around it in many ways. So further starting structures brought those anions together, or moved one towards the empty site. The most promising new structures, if any, were also relaxed in r²SCAN, and count where it finds them clearly lower. A still lower one isn't ruled out. Much of the conduction-band bottom lies on La, whose 4f levels r²SCAN misplaces, so the defect's levels are less sure than usual.", "These further numbers aren't settled. By HSE06's own states, at 0, −3 and −4, (0/−3) lies 0.44 eV above the valence-band top.", "At a charge of 0 it has in effect become O on Si's site beside a vacancy of O. No barrier to that change was calculated, so a plain vacancy may persist, with other levels. Only the nearest neighbours are listed, so longer bonds may be left out.", "HSE06 often makes so wide a gap too narrow, by a few tenths of an eV or, in the widest, by over 2 eV, so levels may lie further from one edge or both than is given, and one just inside the true gap may be missed."]}, "run_times": {"this_property": ["Our DFT code, r²SCAN single point (32 atoms, 16 k-points): 63 s on 4 vCPUs (AMD EPYC 7R43).", "Our DFT code, HSE06 single point (32 atoms, 16 k-points): 3.7 min on 16 vCPUs (Intel Xeon).", "Our DFT code, r²SCAN single point with band energies (32 atoms, 54 k-points, bands at 4 k-points): 17 s on 16 vCPUs (Intel Xeon).", "Our DFT code, r²SCAN DFPT Γ-point phonons, permittivity and Born charges with their ground state (32 atoms, 36 k-points, further k-points of its own for the field's response): 3.6 min on 16 vCPUs (AMD EPYC).", "pydefect, finite-size charge corrections, 42 runs: 2 to 7 s each on 4 vCPUs, summing to 1.9 min.", "Its runs, timed or not, include those on the perfect crystal, and the semilocal search for the defect's structures."]}}